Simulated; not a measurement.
{"formula": "Ag2Zn5Al", "space_group": "Pbam", "property": "orbital make-up of the electronic states", "method": {"name": "r²SCAN, with Löwdin's projections of the states", "program": "our DFT code", "known_error": "In our tests on 61 crystals, our DFT code and VASP agreed within 0.05 eV on a centre and 1 point on a share nine times in ten, but another choice of orbitals often changes a share by 10 to 60% of itself, and typically moves a centre by 0.1 eV, or by 0.3 for an early metal's d and 0.7 for a metal's p."}, "notes": ["Our DFT code projects the states on free atoms' orbitals, made orthogonal by Löwdin's method, and our own script averages over energy, so counts and shares are approximate.", "A shell's centre is the mean energy of the middle 80% of its filled states, over all its element's atoms, and its marks are the means around their 10% and 90% points. Its count includes its share of the bonds, so a formally empty shell has one too.", "In our tests against measurement (in arXiv:1505.05245 and arXiv:2007.11150), r²SCAN put the d states of Zn and Cd 1.6 to 3.2 eV too high.", "Energies are from the Fermi level, and states are counted down to −12 eV, or −17 for Zn 3d and Al 3p. A shell may have gaps between its marks, so its centre is a mean and needn't be a level. Weight in a distant band can pull a mark far out, and the centre too.", "Densities of states are of both spins, and are converged to about 5%, except beside narrow peaks and in dips. Those at the Fermi level are averaged over about 0.1 eV, so beside a steep edge they take in its tail."], "caution": "Some of these results are doubtful; see the notes after them.", "structure": {"cell": {"a": 5.643, "b": 10.872, "c": 3.946}, "sites": [["Ag", "4g", 0.251, 0.375, 0], ["Zn", "2b", 0, 0, 0.5], ["Zn", "4g", 0.2493, 0.126, 0], ["Zn", "4h", -0.001, 0.7503, 0.5], ["Al", "2d", 0, 0.5, 0.5]], "relaxed_in": "r²SCAN", "starting_structure": "a calculated one from the Alexandria database"}, "values": {"filled_shells": {"Ag 4d": {"electrons_per_atom": 9.8, "centre_eV": -5.84, "lower_mark_eV": -7.3, "upper_mark_eV": -4.7}, "Zn 3d": {"electrons_per_atom": 10.0, "centre_eV": -8.01, "lower_mark_eV": -8.5, "upper_mark_eV": -7.3}, "Al 3p": {"electrons_per_atom": 3.3, "centre_eV": -4.04, "lower_mark_eV": -8.3, "upper_mark_eV": -0.8}}, "states_at_the_fermi_level_per_eV_per_atom": 0.28, "mean_states_per_eV_per_atom_in_ranges_from_the_fermi_level": {"−1.5 to 0 eV": 0.26, "−0.3 to 0 eV": 0.29, "0 to 0.3 eV": 0.26, "0 to 1.5 eV": 0.29}, "shares_at_the_fermi_level_percent": {"Al 3p": 15, "Ag 4d": 6, "Zn 3d": 2, "the rest": 78}, "states_at_the_fermi_level_per_eV_per_atom_of_its_element": {"Ag 4d": 0.066, "Zn 3d": 0.008, "Al 3p": 0.33}}, "ground_state": {"method": "r²SCAN", "program": "our DFT code", "energy_above_hull_meV_per_atom": 63, "magnetic_order": "none"}, "notes_on_the_results": {"notes": ["Within 1.5 eV of the Fermi level the density of states, per eV and atom and averaged over about 0.1 eV, is highest (0.31) at +0.40 eV. Within 1.5 eV of the Fermi level it is lowest (0.25) at −0.85 eV.", "The rest of the states lies in shells that aren't named, such as most elements' outer s, or in no orbital, as between the atoms. At the Fermi level it is so large that the named shells are a poor description. Most metals' empty p shells aren't projected on, so their neighbours' counts and shares take in part of that weight."]}, "run_times": {"this_property": ["Our DFT code, r²SCAN single point with density of states (16 atoms, 252 k-points, 1,224-point k-mesh for the density of states): 48 s on 16 vCPUs (AMD EPYC)."]}}